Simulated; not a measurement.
{"material": "amorphous SiO₂/largely crystalline HfO₂ with an oxide layer of 75% Ca and 25% Li", "family": "dipole layers between amorphous silica and largely crystalline hafnia", "design": {"dopant": "Ca", "codopant": "Li", "share": 25}, "added_cations_1e14_per_cm2": {"Ca": 5.44, "Li": 1.81}, "method": "Learned potentials made this structure. NEP89 quenched the two films, and PET-MAD relaxed them, and then, with every mass set to 25 u, melted the middle of the stack at 5000 K, held it at 3200 K for 4.5 ps, cooled it to 1400 K in 9 ps and then to 100 K, and relaxed it. r²SCAN at 500 eV (PAW, Γ point, dipole correction) then relaxed it for up to 12 steps, towards 0.12 eV/Å. Atoms tagged 0 stayed where the potentials put them, and those tagged 2 moved as one body. The undoped stacks' and crystalline oxides' values were calculated beforehand in the DFT code, with the same PAW files. A threshold shift is the vacuum step of a blank, which is the same stack with a layer of HfO₂, less this stack's.", "check_against_measurements": "This method missed its check: for six elements, differences between mean shifts were 0.32 V off, where 0.25 was allowed and predicting no change gives 0.44. That supports a large change's direction, and not its size. The other quantities are unchecked. No measured shift was compared for Ca. No measured shift was compared for Li.", "limits": "There is no silicon channel, gate metal or fixed charge, and the layer was put at the interface by hand. The potentials have no explicit long-range electrostatics. PET-MAD's energies favour large dipoles more than r²SCAN's do, so it probably exaggerates differences between layers. The slab's free faces can set its gap. The melt's height is fixed by an assumed volume for each oxide, which the added thickness mostly repeats.", "note": "This is one small glass. Its step scatters from glass to glass by 0.6 to 1.2 V, depending on the layer, so only the mean of many is a prediction. A state's shares are as the DFT code divides it among the atoms, and another division would give other shares.", "zero_of_the_shifts": "The blank only adds HfO₂ to HfO₂, which should shift nothing, yet its vacuum step lies 0.26 ± 0.05 V from that of the stack with no layer, for an unknown cause. So the zero of these shifts is unsure by about that much, and those from the blank were mostly more negative than the measured ones.", "threshold_shift_of_all_cells_V": {"mean": -0.834, "standard_error": 0.082, "cells": 124, "mean_from_the_stack_with_no_layer": -0.563}, "r2SCAN": {"vacuum_step_hafnia_less_silica_eV": -1.747, "slab_gap_eV": 4.174, "highest_filled_state_shares": {"Si": 0.04, "O": 0.96, "Hf": 0.0, "Ca": 0.01, "Li": 0.0}, "lowest_empty_state_shares": {"Si": 0.0, "O": 0.4, "Hf": 0.6, "Ca": 0.0, "Li": 0.0}, "threshold_shift_V": -0.395, "largest_force_left_eV_per_angstrom": 0.068, "dopants": {"Ca": {"effective_coordination_number": 5.45, "oxygen_bond_angstrom": 2.359, "share_of_its_oxygens_on_Si": 0.74, "share_of_its_oxygens_on_Hf": 0.33}, "Li": {"effective_coordination_number": 3.43, "oxygen_bond_angstrom": 2.004, "share_of_its_oxygens_on_Si": 0.29, "share_of_its_oxygens_on_Hf": 0.86}}, "Si_O_Si_bridges": 45, "oxygens_on_one_Si": 9, "O_O_bonds": 0}, "structure_from_the_learned_potentials": {"cell_angstrom": [10.5, 10.5, 28.0], "elements": "Si Si O O O Si O Si Si O O Si O O Si O O O O O O Si O O Si Si Si Si O O O Si O O O O Si O Si O O O O O Si O O O Si O O Si O Si O O Si O O O Si O Si O O O O O Si O Si O Hf O Hf O O O O O O O O O Hf Hf Hf Hf O O O O O O O Hf Hf Hf O O O O O Hf Hf O O O O Hf O Hf O O O Hf O Hf Hf O Hf O O Hf O O O O Hf Hf Hf O Hf O O O O O Hf O Hf O O O O O Ca O Li O O Ca Li Ca Ca O Ca Ca O", "tags": "110100111011100001001011010000100110001000000011011111000101111100111011111111111121212121222112112221222221222212122122121212212121112121111222111111111111111", "positions_angstrom": [[7.34, 5.513, 12.847], [5.798, 7.571, 9.427], [6.332, 1.3, 5.077], [2.219, 6.147, 12.622], [5.314, 8.679, 8.284], [4.929, 1.329, 5.93], [6.936, 0.205, 10.499], [7.822, 3.84, 10.448], [0.481, 10.381, 11.606], [9.841, 3.925, 6.804], [7.29, 5.173, 11.234], [0.16, 9.54, 14.545], [1.278, 4.001, 11.287], [1.359, 10.039, 5.323], [8.41, 9.022, 7.271], [3.289, 8.158, 5.504], [5.456, 6.79, 6.3], [9.31, 3.355, 10.936], [3.045, 9.826, 7.516], [9.927, 9.384, 6.842], [4.555, 6.608, 9.906], [8.284, 3.799, 7.266], [2.211, 10.456, 11.728], [0.044, 0.115, 13.287], [10.483, 0.13, 5.969], [9.798, 7.653, 12.289], [7.74, 1.018, 5.851], [6.879, 6.454, 6.995], [4.402, 2.863, 6.011], [0.426, 1.409, 6.839], [0.614, 1.656, 11.384], [3.821, 6.833, 6.283], [3.861, 0.31, 5.24], [4.646, 1.337, 11.685], [9.601, 2.463, 14.576], [8.003, 7.577, 6.666], [0.567, 2.962, 7.23], [3.082, 6.84, 7.761], [0.339, 2.967, 10.458], [7.867, 2.301, 6.838], [8.279, 9.181, 8.863], [9.19, 0.723, 5.098], [6.716, 6.516, 8.614], [3.444, 5.372, 5.656], [4.472, 10.071, 8.29], [1.948, 3.514, 6.656], [6.903, 0.728, 12.973], [3.995, 10.362, 9.777], [2.856, 9.693, 5.886], [8.451, 6.677, 13.144], [6.854, 2.676, 11.042], [3.437, 5.862, 8.981], [6.6, 8.265, 10.612], [9.298, 4.041, 14.357], [8.104, 3.951, 8.857], [0.556, 2.949, 8.848], [3.469, 4.04, 6.606], [0.561, 8.701, 11.688], [7.447, 10.14, 6.633], [10.334, 8.0, 13.94], [6.273, 1.234, 11.579], [4.393, 9.267, 12.255], [1.377, 5.661, 11.363], [10.377, 6.353, 11.424], [3.98, 4.497, 8.111], [5.157, 0.792, 7.464], [2.112, 5.821, 9.895], [9.519, 0.027, 10.735], [3.795, 10.46, 11.364], [7.414, 4.981, 6.57], [8.084, 9.507, 10.441], [8.545, 8.648, 11.829], [7.448, 6.468, 18.705], [7.922, 8.31, 17.427], [7.728, 1.598, 18.779], [3.973, 10.091, 17.53], [9.546, 9.841, 15.691], [4.331, 7.632, 17.303], [8.1, 2.556, 17.091], [4.248, 2.536, 17.221], [5.915, 5.297, 19.121], [9.557, 2.718, 19.27], [2.489, 9.515, 22.915], [5.995, 7.953, 19.215], [2.487, 2.831, 21.389], [2.597, 3.738, 17.148], [5.986, 8.08, 21.395], [9.799, 9.087, 17.712], [4.237, 6.677, 20.909], [5.981, 2.547, 19.282], [9.488, 9.511, 22.919], [7.737, 9.199, 21.102], [2.486, 1.455, 22.862], [9.728, 7.857, 19.288], [6.344, 0.264, 18.168], [4.239, 0.166, 22.486], [2.528, 8.726, 16.898], [9.661, 3.871, 17.396], [2.487, 6.706, 22.864], [0.737, 9.198, 21.099], [0.74, 6.678, 20.908], [0.682, 7.646, 17.028], [0.737, 3.949, 21.096], [5.987, 2.832, 21.389], [7.738, 0.164, 22.488], [2.485, 4.264, 22.916], [7.736, 6.679, 20.908], [4.134, 5.176, 16.93], [4.236, 1.428, 20.905], [7.738, 5.415, 22.488], [0.74, 1.427, 20.903], [9.488, 2.831, 21.389], [9.231, 5.423, 18.596], [5.989, 4.26, 22.918], [9.076, 4.918, 15.716], [4.237, 5.415, 22.49], [7.739, 1.427, 20.904], [5.899, 8.964, 17.395], [0.738, 5.414, 22.487], [9.488, 6.702, 22.862], [0.681, 1.304, 18.799], [4.238, 3.949, 21.101], [2.437, 7.717, 19.044], [9.488, 8.081, 21.393], [9.295, 0.252, 18.664], [4.24, 9.201, 21.098], [9.487, 1.451, 22.858], [0.714, 2.501, 17.22], [2.488, 8.082, 21.392], [4.407, 1.29, 18.658], [0.738, 0.166, 22.485], [6.016, 8.372, 15.396], [4.149, 6.242, 18.831], [1.674, 9.54, 15.118], [5.987, 9.509, 22.923], [2.394, 3.819, 15.225], [9.488, 4.262, 22.916], [2.523, 2.15, 19.168], [4.994, 6.508, 15.558], [0.881, 5.055, 17.169], [0.814, 6.388, 18.748], [5.988, 1.449, 22.856], [7.738, 3.949, 21.099], [5.985, 6.7, 22.864], [6.675, 6.142, 16.782], [2.522, 5.084, 19.01], [8.232, 7.116, 15.429], [0.087, 4.595, 13.617], [5.653, 3.942, 17.683], [1.196, 10.081, 17.909], [3.164, 7.356, 15.176], [1.441, 2.803, 13.527], [8.869, 1.289, 15.779], [2.573, 8.292, 13.07], [8.866, 1.655, 12.581], [7.895, 4.106, 13.494], [6.409, 8.787, 12.96], [1.373, 5.866, 14.912], [6.05, 6.055, 13.72]]}, "structure_after_r2SCAN": {"cell_angstrom": [10.5, 10.5, 28.0], "elements": "Si Si O O O Si O Si Si O O Si O O Si O O O O O O Si O O Si Si Si Si O O O Si O O O O Si O Si O O O O O Si O O O Si O O Si O Si O O Si O O O Si O Si O O O O O Si O Si O Hf O Hf O O O O O O O O O Hf Hf Hf Hf O O O O O O O Hf Hf Hf O O O O O Hf Hf O O O O Hf O Hf O O O Hf O Hf Hf O Hf O O Hf O O O O Hf Hf Hf O Hf O O O O O Hf O Hf O O O O O Ca O Li O O Ca Li Ca Ca O Ca Ca O", "tags": "110100111011100001001011010000100110001000000011011111000101111100111011111111111121212121222112112221222221222212122122121212212121112121111222111111111111111", "positions_angstrom": [[7.552, 5.432, 12.755], [5.815, 7.577, 9.427], [6.332, 1.3, 5.077], [2.378, 6.073, 12.521], [5.314, 8.679, 8.284], [4.929, 1.329, 5.93], [7.02, 0.167, 10.637], [7.901, 3.782, 10.432], [0.579, 10.311, 11.536], [9.841, 3.925, 6.804], [7.436, 5.152, 11.16], [0.41, 9.43, 14.428], [1.402, 3.911, 11.237], [1.359, 10.039, 5.323], [8.41, 9.022, 7.271], [3.289, 8.158, 5.504], [5.456, 6.79, 6.3], [9.387, 3.278, 10.912], [3.045, 9.826, 7.516], [9.927, 9.384, 6.842], [4.562, 6.625, 9.907], [8.284, 3.799, 7.266], [2.309, 10.4, 11.719], [0.171, 0.015, 13.212], [10.483, 0.13, 5.969], [9.938, 7.582, 12.195], [7.74, 1.018, 5.851], [6.879, 6.454, 6.995], [4.402, 2.863, 6.011], [0.426, 1.409, 6.839], [0.712, 1.575, 11.311], [3.821, 6.833, 6.283], [3.861, 0.31, 5.24], [4.711, 1.342, 11.739], [9.878, 2.378, 14.431], [8.003, 7.577, 6.666], [0.567, 2.962, 7.23], [3.082, 6.84, 7.761], [0.414, 2.91, 10.438], [7.867, 2.301, 6.838], [8.279, 9.181, 8.863], [9.19, 0.723, 5.098], [6.716, 6.516, 8.614], [3.444, 5.372, 5.656], [4.472, 10.071, 8.29], [1.948, 3.514, 6.656], [6.981, 0.773, 13.067], [4.05, 10.436, 9.772], [2.856, 9.693, 5.886], [8.651, 6.589, 13.062], [6.918, 2.654, 11.064], [3.471, 5.859, 8.964], [6.648, 8.247, 10.607], [9.565, 3.958, 14.231], [8.104, 3.951, 8.857], [0.556, 2.949, 8.848], [3.469, 4.04, 6.606], [0.669, 8.634, 11.551], [7.447, 10.14, 6.633], [10.54, 7.907, 13.82], [6.341, 1.238, 11.666], [4.528, 9.27, 12.205], [1.475, 5.571, 11.314], [10.492, 6.271, 11.351], [3.98, 4.497, 8.111], [5.157, 0.792, 7.464], [2.137, 5.759, 9.837], [9.59, -0.026, 10.705], [3.888, 10.468, 11.36], [7.414, 4.981, 6.57], [8.148, 9.466, 10.444], [8.651, 8.567, 11.786], [7.888, 6.244, 18.496], [8.354, 8.095, 17.295], [8.179, 1.369, 18.568], [4.409, 9.902, 17.329], [9.839, 9.712, 15.609], [4.726, 7.453, 17.131], [8.508, 2.37, 16.905], [4.689, 2.339, 16.972], [6.365, 5.05, 18.884], [10.02, 2.511, 19.044], [2.956, 9.267, 22.693], [6.419, 7.704, 19.024], [2.954, 2.583, 21.167], [3.022, 3.534, 16.911], [6.454, 7.832, 21.173], [10.228, 8.89, 17.558], [4.704, 6.429, 20.687], [6.439, 2.321, 19.064], [9.956, 9.263, 22.698], [8.204, 8.951, 20.88], [2.954, 1.207, 22.64], [10.184, 7.623, 19.093], [6.8, 0.064, 17.916], [4.706, -0.082, 22.265], [2.937, 8.554, 16.708], [10.092, 3.66, 17.191], [2.955, 6.457, 22.643], [1.205, 8.95, 20.877], [1.207, 6.43, 20.686], [1.102, 7.447, 16.834], [1.204, 3.7, 20.875], [6.454, 2.584, 21.168], [8.206, -0.084, 22.266], [2.952, 4.016, 22.694], [8.203, 6.431, 20.687], [4.541, 4.982, 16.707], [4.703, 1.18, 20.684], [8.205, 5.167, 22.266], [1.207, 1.179, 20.682], [9.955, 2.583, 21.167], [9.669, 5.197, 18.41], [6.456, 4.012, 22.696], [9.38, 4.79, 15.617], [4.704, 5.167, 22.268], [8.206, 1.179, 20.683], [6.323, 8.751, 17.223], [1.205, 5.166, 22.265], [9.955, 6.454, 22.64], [1.134, 1.109, 18.575], [4.705, 3.701, 20.879], [2.87, 7.508, 18.844], [9.955, 7.833, 21.171], [9.756, 0.036, 18.535], [4.708, 8.953, 20.876], [9.955, 1.203, 22.636], [1.156, 2.286, 16.982], [2.956, 7.833, 21.17], [4.864, 1.106, 18.413], [1.206, -0.082, 22.263], [6.413, 8.238, 15.23], [4.601, 6.018, 18.618], [1.942, 9.401, 14.936], [6.454, 9.261, 22.702], [2.765, 3.666, 15.006], [9.955, 4.013, 22.694], [2.983, 1.947, 18.942], [5.343, 6.358, 15.39], [1.299, 4.848, 16.96], [1.25, 6.173, 18.538], [6.456, 1.201, 22.635], [8.205, 3.701, 20.877], [6.452, 6.452, 22.642], [7.03, 6.022, 16.588], [2.962, 4.876, 18.79], [8.603, 7.021, 15.281], [0.36, 4.522, 13.516], [6.126, 3.732, 17.39], [1.624, 9.884, 17.709], [3.516, 7.26, 15.01], [1.686, 2.67, 13.377], [9.141, 1.13, 15.574], [2.757, 8.199, 12.931], [8.979, 1.566, 12.501], [8.152, 4.035, 13.391], [6.544, 8.816, 12.924], [1.72, 5.735, 14.778], [6.226, 5.895, 13.574]]}, "run_times": ["melt and quench of 2 cells with the learned potential PET-MAD, 64 runs (159 atoms): 1,928 to 5,851 s each on 4 vCPUs (AMD EPYC, Intel Xeon).", "r²SCAN relaxation, 124 runs (159 atoms): 124 to 1,254 s each on 16 vCPUs (AMD EPYC, Intel Xeon).", "HSE06 single point, 4 runs (159 atoms): 362 to 1,818 s each on 16 vCPUs (AMD EPYC, Intel Xeon)."]}